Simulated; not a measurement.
{"step": "PtF6* + Si* → PtF5* + SiF*", "face": "PtSi(011)", "about": "Part of a network of reactions for the thermal atomic layer deposition of PtSi on itself. The slab was cut from the crystal at rev-vdW-DF2's lattice (a = 5.657, b = 3.626, c = 5.967 Å), and is 8.2 Å thick, with its lowest 50% of atoms held and Si outermost. In rev-vdW-DF2 it had the lowest surface energy of 37 endings of 9 low-index faces that aren't polar, each in its smallest cell, at chemical potentials midway between those of the film's equilibria with its two neighbouring solids. In rev-vdW-DF2's tests of this slab with Cl, CO and an adatom, a finer k-mesh than the energies' moved an energy of adsorption by up to 0.02 eV (1.4%), and more held layers by 0.11 eV (9.7%), where the percentages are of those energies' mean size.", "method": "Plane-wave PAW DFT in our DFT code. rev-vdW-DF2 made the structures and vibrations, from starts that learned potentials proposed, and r²SCAN+rVV10, optB88-vdW and RPBE are single points on those structures. optB88-vdW is close kin to rev-vdW-DF2, so their agreement shows little, and RPBE has no dispersion, so it binds large fragments too weakly. A star marks what is adsorbed. Each fragment is alone in its cell on a clean face, where a film that grows is crowded and rough. Energies are electronic, with no zero-point energy unless they say so. The slab is Pt48Si48, with its lowest 48 atoms held, in a cell of 1.58 nm² by 25 Å, with a dipole correction. Its k-mesh is 2×2 shifted for structures and 2×2 shifted for energies, which are extrapolated from a Gaussian smearing of 0.2 eV. Each energy had a search for lower electronic states. rev-vdW-DF2's also tested for a magnet, and the other methods have spin only where it found one. Wavenumbers are with the slab held still, so by the reduced mass the stretch of a bond to one of its atoms is too low, by up to about half where that atom is much the lighter. Reactants and products are each at their lowest found, and apart, from runs that aren't among those timed here. For a metal complex that any cycle doses, a whole silane, H2, O2, O3 and N2O, that is only among the forms in which it lands from the gas. Atoms count as bonded within 1.22 times the sum of their covalent radii plus 0.1 Å, and hollows of different stacking aren't told apart.", "search": "The learned potential PET-MAD began 36 scans and 80 guesses with the bonds half made, and refined the lowest. Another learned potential climbed from 32 copies of the lowest tops. DFT tried 2 of the lowest paths, and a lower one may exist. Moves between sites and conformers are taken to be faster than the step. One calculator jumped between all these structures, which is the likely cause of any warning on its trajectory's energy.", "known_errors": ["Against 15 barriers of small molecules on Ru, Rh, Ir and NiAl, derived from measurements (three are those of functionals that match molecular beams, one of them RPBE), the mean absolute error was 0.41 eV (46% of the mean size) in rev-vdW-DF2, 0.50 (55%) in r²SCAN+rVV10, 0.35 (39%) in optB88-vdW and 0.16 (18%) in RPBE. On average rev-vdW-DF2 put the 7 from the gas 0.56 eV (77%) too low, the 5 splittings on the surface 0.29 eV (31%) too low and the 3 recombinations 0.28 eV (22%) too high. In rev-vdW-DF2, 29 differences between them of over 0.2 eV (0.87 on average) were 58% off, and 86% had the right sign. So rev-vdW-DF2 missed our pass mark (0.2 eV and 25%, with differences under 50% off and 85% right in sign). RPBE met it. Trends between faces are barely tested. No measured case had a halogen, a precursor or a large ligand, or was on Mo or a silicide.", "In all 26 whole reactions that were checked against tabulated enthalpies (of metal halides, carbonyls and RuO₄), all four methods put the way from the gaseous precursor to the film too far uphill, by a mean 1.6 to 1.9 eV a molecule (47% to 57% of the mean size). Their spread doesn't show this error, and how it's shared among the steps is unknown.", "A random 162 steps were searched again on PET-MAD alone, about three times as hard and from another seed. In rev-vdW-DF2 its top was over 0.1 eV lower (about 14% of a typical barrier) in 24, and that much higher in 11. Only 10 of the lower ones were converged saddles that lead to the products, and those were at most 0.5 eV lower.", "As a test of the program alone, VASP made r²SCAN+rVV10 single points on the same structures for 1099 steps of smaller fragments without spin. Its barriers differed from our DFT code's by a mean 0.004 eV (0.6% of their mean size), and by at most 0.03."], "outcome": "The top is a saddle that was converged on DFT's forces, with a negative curvature along its mode. DFT relaxations from its two sides gave the structures before and after it. Those could stop at 0.05 eV/Å, so either may be a shelf and no true minimum. It's the highest point of a path of several stages, not all of which DFT followed. The reactants are still whole on both sides of this saddle, so it only changes how they're bound. A further search went on from there towards the products, and its top lies 0.07 eV lower in rev-vdW-DF2, though that is no converged saddle.", "top_above_the_reactants_eV": {"r²SCAN+rVV10": 0.9, "optB88-vdW": 0.66, "RPBE": 0.72}, "reaction_energy_eV": {"rev-vdW-DF2": -2.22, "r²SCAN+rVV10": -2.13, "optB88-vdW": -2.23, "RPBE": -1.92, "range": "0.31 eV, 15% of their mean size (0.10 eV without RPBE)", "signs": "agree"}, "rates": {"about": "By transition-state theory, at kT/h over the highest in free energy of the top and the two sides, with no tunnelling, diffusion or count of equivalent paths. Where two fragments meet, a constant is per site, and is to be multiplied by both coverages. The adsorbate's atoms vibrate harmonically on a rigid slab, with imaginary modes and those under 50 cm⁻¹ raised to that, which understates the entropy of what is loosely bound.", "°C": [200, 300, 400], "forward": {"rev-vdW-DF2_zero_point_change_to_the_top_eV": 0.0, "rev-vdW-DF2_prefactor_over_the_top_at_300_°C_per_s": "1.4e+12", "log10_rate_constant_per_s": {"rev-vdW-DF2": [4.2, 5.6, 6.6], "r²SCAN+rVV10": [2.5, 4.2, 5.4], "optB88-vdW": [5.0, 6.3, 7.2], "RPBE": [4.5, 5.8, 6.7], "range": [2.5, 2.1, 1.8], "range_without_RPBE": [2.5, 2.1, 1.8]}}, "backward": {"rev-vdW-DF2_zero_point_change_to_the_top_eV": 0.01, "rev-vdW-DF2_prefactor_over_the_top_at_300_°C_per_s": "4.5e+11", "log10_rate_constant_per_s": {"rev-vdW-DF2": [-19.9, -14.4, -10.6], "r²SCAN+rVV10": [-20.7, -15.1, -11.1], "optB88-vdW": [-19.2, -13.8, -10.0], "RPBE": [-16.5, -11.6, -8.2], "range": [4.2, 3.5, 2.9], "range_without_RPBE": [1.5, 1.3, 1.1]}}}, "in_rev-vdW-DF2": {"apart": {"PtF6*": "F to 1 Si (×2)", "Si*": "Si to 1 Pt and 2 Si", "PtF5*": "Pt to 1 Pt; F to 1 Si (×2)", "SiF*": "Si to 2 Pt and 1 Si"}, "along_the_path": {"before": {"eV_against_the_top_on_the_structures_mesh": -0.28, "parting_Pt1–F4_Å": 2.23, "forming_F4–Si8_Å": 3.25, "bonded": "F to 1 Si (×2); Si to 2 Pt and 2 Si"}, "top": {"eV_against_the_top_on_the_structures_mesh": 0.0, "parting_Pt1–F4_Å": 2.18, "forming_F4–Si8_Å": 3.34, "bonded": "F to 1 Si (×2); Si to 2 Pt and 2 Si"}, "after": {"eV_against_the_top_on_the_structures_mesh": -0.13, "parting_Pt1–F4_Å": 2.22, "forming_F4–Si8_Å": 3.32, "bonded": "F to 1 Si (×2); Si to 2 Pt and 2 Si"}}, "at_the_top": {"bonds_to_the_slab_Å": {"F3–Si(s)": [1.66], "F4–Si(s)": [1.71], "Si8–Si(s)": [2.36, 2.39], "Si8–Pt(s)": [2.48, 2.86]}, "own_bonds_Å": {"Pt1–F2": 1.89, "Pt1–F3": 2.26, "Pt1–F4": 2.18, "Pt1–F5": 1.89, "Pt1–F6": 1.96, "Pt1–F7": 1.95}, "bader_charge_e": -1.36, "bader_charges_e": {"Pt1": 1.82, "F2": -0.45, "F3": -0.82, "F4": -0.81, "F5": -0.46, "F6": -0.59, "F7": -0.58, "Si8": 0.52}, "work_function_eV": {"clean": 5.07, "with_it": 6.43}, "d_band_centre_of_the_bonded_atoms_when_clean_eV": -3.4, "largest_move_of_a_slab_atom_Å": 0.89, "wavenumbers_cm-1": "24i 41 57 62 75 120 148 158 161 170 195 198 210 218 229 240 258 309 483 536 549 563 607 626", "structure_Å": "Pt1 0.00 0.00 2.82; F2 0.79 -1.01 4.20; F3 -1.14 1.36 1.42; F4 1.24 -1.42 1.73; F5 -0.98 1.15 3.95; F6 1.57 1.17 2.76; F7 -1.54 -1.19 2.63; Si8 4.18 0.02 1.09; Si(s) -1.65 1.64 -0.14; Si(s) 2.34 -1.35 0.43; Pt(s) 5.12 -0.02 -1.20; Pt(s) 2.33 0.80 -0.95; Si(s) 4.25 2.10 -0.02"}}, "notes": ["PtF6* is taken as it lands from the gas, with no full bond from its Pt to the slab. A form with one may be much lower, and may be the one in which it lands on another face."], "notes_on_the_results": {"doubts": ["The top moves an atom of the slab by 0.89 Å, so it doesn't simply lie on the face as that was cut."]}, "run_times": ["a search for a fragment's poses with the learned potential PET-MAD (103 atoms): 960 s on 16 vCPUs (AMD EPYC).", "a search for a step's saddles with the learned potential PET-MAD, 2 runs (104 atoms): 3,875 to 3,888 s each on 16 vCPUs (AMD EPYC, Intel Xeon).", "rev-vdW-DF2 search for a saddle and its ends in our DFT code, with the learned potential PET-MAD choosing the steps, 2 runs (104 atoms): 8,418 to 10,873 s each on 16 vCPUs (AMD EPYC, Intel Xeon).", "rev-vdW-DF2 relaxation of a slab in our DFT code (96 atoms): 43 s on 16 vCPUs (AMD EPYC).", "rev-vdW-DF2 single point on a slab in our DFT code, with a search for lower electronic states, 3 runs (96 to 104 atoms): 25 to 390 s each on 16 vCPUs (AMD EPYC).", "r²SCAN+rVV10 single point on a slab in our DFT code, with a search for lower electronic states, 2 runs (96 to 104 atoms): 137 to 606 s each on 16 vCPUs (AMD EPYC, Intel Xeon).", "optB88-vdW single point on a slab in our DFT code, with a search for lower electronic states, 2 runs (96 to 104 atoms): 42 to 90 s each on 16 vCPUs (AMD EPYC).", "RPBE single point on a slab in our DFT code, with a search for lower electronic states, 2 runs (96 to 104 atoms): 25 to 28 s each on 16 vCPUs (AMD EPYC).", "searches for saddles and their ends with a learned potential, and not DFT (104 atoms): 32 s on one shared H100.", "rev-vdW-DF2 force constants of an adsorbate by finite differences in our DFT code, 2 runs (104 atoms): 607 to 1,107 s each on 16 vCPUs (AMD EPYC, Intel Xeon)."]}